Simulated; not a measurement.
{"formula": "VCu2", "space_group": "P6/mmm", "property": "magnetocrystalline anisotropy and orbital moments", "method": {"name": "r²SCAN with spin–orbit coupling, in the projected form, by second variation, summed by tetrahedra", "program": "dft", "known_error": "On 20 ferromagnetic metals in our tests, given their measured structures and orders, it had the measured easy direction for 16 and the anisotropy constant within a factor of two for 10, but another order can reverse its sign. r²SCAN has no unique form for spins that can tilt. On 60 random magnets with small cells, in the DFT code but with smearing, older PAW data and coarser k-meshes, the spin–orbit part in its multicollinear form, which we trust less, differed from the projected form's by a median of 21%, and had the other sign for 6. In the projected form, second variation came within 10% of self-consistent runs for 56 of the 58 of those that had both."}, "notes": ["The anisotropy is for 0 K, and includes the dipolar energy. We haven't tested the orbital moments against measurements."], "caution": "The crystal's structure or ground state is in some doubt; see the notes after the results.", "structure": {"cell": {"a": 4.16, "c": 2.432}, "sites": [["V", "1a", 0, 0, 0], ["Cu", "2d", "1/3", "2/3", 0.5]], "relaxed_in": "r²SCAN", "starting_structure": "a calculated one from the Alexandria database"}, "values": {"anisotropy_constant_MJ_per_m3": 0.077, "anisotropy_energy_meV_per_magnetic_atom": 0.018, "easy_axis": "c", "direction_is_clear_of_the_k_point_error": true, "orbital_moments_μB": {"spins along c": {"V": -0.012}, "spins along a": {"V": -0.007}}}, "ground_state": {"method": "r²SCAN", "program": "dft", "energy_above_hull_meV_per_atom": null, "magnetic_order": "antiferromagnetic"}, "notes_on_the_results": {"notes": ["In the calculated order, spins are opposed in all of the V–V pairs at 2.43 Å. The real crystal's pattern can be another.", "Spin–orbit coupling is added to the collinear state by second variation. In r²SCAN the spin moments within atomic spheres are V ±1.21 μB.", "The easy axis is c. Spins at right angles to it, along a, cost 0.0176 meV per magnetic atom more, so K = 0.077 MJ/m³, to within about 0.005 from the k-points and how they are summed.", "In meV per magnetic atom, the energy along a less that along c is made of +0.0398 from spin–orbit coupling in second variation with smearing, +0.0009 from removing the smearing and −0.0231 from the dipolar fields between the atoms (without a sample's shape). Half the change in each element's spin–orbit energy is V +0.0153, Cu +0.0239. That splits what two elements cause together equally between them, and would add up to the first part if second order were exact.", "Orbital moments are means over a site's atoms, projected on orthogonalised (Löwdin) atomic orbitals, in second variation, and positive where parallel to the atom's spin.", "The dipolar part is summed over the spin density of the run without spin–orbit coupling. It leaves out each atom's field on itself, taking an atom to be all the points that lie nearest to it. With touching spheres as the atoms, it would be −0.025 meV per magnetic atom, in place of −0.023.", "In its projected form, r²SCAN sees the spin density only along the direction that is being tested, so a tilt of the spins away from that direction has no exchange field.", "The finest k-mesh has 5,184 points. The directions' energies are summed on it by tetrahedra, which have no smearing but converge more slowly with the k-mesh. The density, the spin and orbital moments and the elements' shares have a Gaussian smearing of 0.1 eV. The PAW data and the cutoff, of 495 eV, are the defaults of the DFT code.", "The remaining notes are on the crystal's structure and ground state.", "Only some starts reach its moments, and DFT often gives such a metal moments that the real one lacks, so this one's may not be real.", "The energy above the hull isn't given."]}, "run_times": {"this_property": ["r²SCAN single point (6 atoms, 648 k-points, spin-polarised): 10 s on 4 vCPUs (Intel Xeon).", "NumPy and SciPy, dipolar sum over the spin density: 2 s on 4 vCPUs (Intel Xeon).", "r²SCAN single point with force-theorem magnetic anisotropy, continued from the converged state (6 atoms, 648 k-points, 5,184-point k-mesh for the non-self-consistent bands, spin-polarised): 83 s on 4 vCPUs (Intel Xeon).", "Together these used 6.3 vCPU-minutes."]}}